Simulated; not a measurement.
{"formula": "Y3RhGa3Sn2", "space_group": "P-62m", "property": "plasma frequency and Fermi velocity", "method": {"name": "r²SCAN", "program": "The DFT code and BoltzTraP2 26.3.1", "known_error": "In our tests on 28 metals, its plasma frequencies missed the measured ones by 13% in the median and were mostly too high, most of all in the magnets Fe and FeSn, at 1.7 and 2.6 times the measured."}, "notes": ["BoltzTraP2 interpolated the bands from 96 irreducible k-points. The sums over the Fermi surface are at 300 K, without spin–orbit coupling. The plasma frequency is Drude's, unscreened. All electrons are taken to have one mean free path λ, which isn't calculated. Correlations that make electrons heavier are left out."], "values": {"plasma_frequency_eV": 3.04, "rms_fermi_velocity_1e5_m_per_s": 4.7, "resistivity_times_mean_free_path_1e-16_ohm_m2": 27.5, "lowest_plasma_frequency_eV": 2.93, "highest_plasma_frequency_eV": 3.26, "resistivity_times_mean_free_path_along_best_axis_1e-16_ohm_m2": 22.3, "resistivity_times_mean_free_path_along_worst_axis_1e-16_ohm_m2": 31.2}, "structure": {"cell": {"a": 7.241, "c": 4.32}, "sites": [["Y", "3f", 0.3893, 0, 0], ["Rh", "1a", 0, 0, 0], ["Ga", "3g", 0.7795, 0, 0.5], ["Sn", "2d", "1/3", "2/3", 0.5]], "relaxed_in": "r²SCAN", "starting_structure": "a calculated one from the Alexandria database"}, "ground_state": {"method": "r²SCAN", "program": "dft", "energy_above_hull_meV_per_atom": 44, "magnetic_order": "none"}, "notes_on_the_results": {"notes": ["The plasma frequency is 2.93 eV in the ab plane and 3.26 along c, with a root mean square of 3.04. On their own k-mesh, these sums have 0.35 states per eV and atom at the Fermi level.", "The resistivity times λ is 31.2 × 10⁻¹⁶ Ω m² in the ab plane and 22.3 along c, with a harmonic mean of 27.5."]}, "run_times": {"this_property": ["r²SCAN single point with band energies, 2 runs (9 atoms, 324 k-points): 23 s (bands at 48 k-points) and 32 s (bands at 96 k-points) on 4 vCPUs (AMD EPYC).", "r²SCAN single point with band energies (9 atoms, 324 k-points, bands at 320 k-points): 15 s on 16 vCPUs (AMD EPYC).", "BoltzTraP2, band interpolation and Boltzmann transport, 2 runs (9 atoms, 6 bands): 4 s (48 irreducible k-points) and 4 s (96 irreducible k-points) on 4 vCPUs (AMD EPYC).", "Together these used 8.2 vCPU-minutes."]}}